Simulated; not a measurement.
{"formula": "Ca3ZnAl3Si2", "space_group": "P-62m", "property": "relaxed structure and formation energy", "method": {"name": "r²SCAN", "program": "dft", "known_error": "On alloys and other crystals with few anions or none in our tests, it missed measured formation enthalpies by 0.05 eV per atom and volumes by 1.5% on average. Its competing phases and elements may have used any of our builds. Put on one zero, their energies agreed within 0.13 meV per atom in nine of ten, but about one magnetic run in fifty ended in another state."}, "notes": ["A learned potential took the relaxation's first steps, and DFT finished it. No distortion of lower symmetry was looked for, except any that an order of spins or orbitals brings, so the crystal may be unstable against one.", "The hull is built from a list of measured and predicted phases of these elements, in the same method. Most of those were relaxed by a learned potential and then loosely by DFT, which in a few left the potential's cell as it was.", "The states at the Fermi level are averaged over about 0.1 eV.", "The formation energy is relative to fcc Ca, hcp Zn, fcc Al and diamond Si.", "Our list of phases has no other structure of this formula, so none was compared."], "structure": {"cell": {"a": 6.954, "c": 4.38}, "sites": [["Ca", "3f", 0.4193, 0, 0], ["Zn", "1a", 0, 0, 0], ["Al", "3g", 0.7565, 0, 0.5], ["Si", "2d", "1/3", "2/3", 0.5]], "relaxed_in": "r²SCAN", "before_relaxation": {"source": "a calculated one from the Alexandria database", "space_group": "P-62m", "cell": {"a": 6.978, "c": 4.418}, "sites": [["Ca", "3f", 0.4213, 0, 0], ["Zn", "1a", 0, 0, 0], ["Al", "3g", 0.7555, 0, 0.5], ["Si", "2d", "1/3", "2/3", 0.5]]}}, "values": {"formation_energy_eV_per_atom": -0.43, "energy_above_hull_meV_per_atom": 16, "cohesive_energy_eV_per_atom": 3.52, "band_gap_eV": 0.0, "states_at_fermi_level_per_eV_per_atom": 0.32, "unenhanced_sommerfeld_coefficient_mJ_per_K2_per_mol_of_atoms": 0.76, "density_g_per_cm3": 2.92, "volume_Å3_per_atom": 20.38, "magnetic_order": "none", "dimensions_of_bonding": 3, "is_polar": false, "nearest_neighbours_Å": {"Al–Si": 2.69, "Zn–Al": 2.77, "Ca–Zn": 2.92}, "neighbours": {"Ca": "1 Zn at 2.92 Å, 4 Si at 3.02 Å, 6 Al (2 at 3.21 and 4 at 3.35 Å) and 4 Ca at 3.61 Å", "Zn": "6 Al at 2.77 Å and 3 Ca at 2.92 Å", "Al": "2 Si at 2.69 Å, 2 Zn at 2.77 Å, 2 Al at 2.93 Å and 6 Ca (2 at 3.21 and 4 at 3.35 Å)", "Si": "3 Al at 2.69 Å and 6 Ca at 3.02 Å"}, "lowest_mixture_of_other_formulas": [{"formula": "CaAl2", "space_group": "Fd-3m", "share_of_atoms": 0.333, "formation_energy_eV_per_atom": -0.363, "structure_is_from": "the Materials Project"}, {"formula": "CaAlSi", "space_group": "P-6m2", "share_of_atoms": 0.333, "formation_energy_eV_per_atom": -0.445, "structure_is_from": "the Materials Project"}, {"formula": "CaZnSi", "space_group": "P6_3/mmc", "share_of_atoms": 0.333, "formation_energy_eV_per_atom": -0.53, "structure_is_from": "the Materials Project"}], "energy_above_that_mixture_meV_per_atom": 16}, "notes_on_the_results": {"notes": ["No lower state came from starting with parallel or opposed spins."]}, "run_times": {"relaxation_and_ground_state": ["The learned potential PET-MAD, first guess at the structure, which DFT may not use (9 atoms): 21 s on 4 vCPUs (Intel Xeon).", "r²SCAN single point, 8 runs: from 7 s (9 atoms, 288 k-points, light settings) to 15 s (18 atoms, 100 k-points, spin-polarised, light settings) on 4 vCPUs (AMD EPYC), summing to 90 s.", "r²SCAN single point, 3 runs (18 atoms, 144 k-points, spin-polarised, light settings): 14 to 16 s each on 16 vCPUs (AMD EPYC), summing to 45 s.", "r²SCAN relaxation (9 atoms, 243 k-points, 4 steps): 15 s on 4 vCPUs (AMD EPYC).", "r²SCAN single point with band energies (9 atoms, 324 k-points, bands at 130 k-points): 8 s on 16 vCPUs (AMD EPYC).", "Together these used 23 vCPU-minutes."]}}